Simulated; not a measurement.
{"formula": "K2Pt(H2O2)(CN)4", "space_group": "C2/c", "property": "spin–orbit splittings at the band edges", "method": {"name": "r²SCAN with spin–orbit coupling", "program": "dft", "known_error": "In our tests on 11 semiconductors with no atom heavier than tellurium, r²SCAN's split-off energies were typically 5% under the measured ones (in Carrier and Wei, arXiv:cond-mat/0403409), while its gaps are usually too narrow, and its spin splittings have had only one test against measurement (Sakano et al., arXiv:1205.3005)."}, "notes": ["The bands, and so the gap, were made self-consistent with spin–orbit coupling, with no atom moved.", "The crystal has an inversion, which with time reversal keeps every level twofold, so no band's spins are split.", "The remaining notes are on the crystal's structure and ground state.", "In our tests on compounds of Rh, Ir, Pd, Pt or Au with oxygen or a halogen, the gap in r²SCAN was typically 30 to 50% narrower than HSE06's, which may itself be too wide.", "With spin–orbit coupling a gap in r²SCAN is usually too narrow, so it needn't be nearer the real one than the gap without."], "values": {"r²SCAN_gap_without_the_coupling_eV": 1.75, "r²SCAN_gap_with_the_coupling_eV": 1.62, "valence_top_at": "Γ", "conduction_bottom_at": "Γ", "valence_spin_splitting_meV": 0, "valence_spin_splitting_coefficient_α_eV_Å": 0, "conduction_spin_splitting_meV": 0, "conduction_spin_splitting_coefficient_α_eV_Å": 0}, "structure": {"cell": {"a": 13.403, "b": 11.192, "c": 6.532, "beta": 105.38}, "sites": [["K", "8f", 0.1666, 0.358, 0.1994], ["Pt", "4a", 0, 0, 0], ["C", "8f", 0.0537, 0.1651, 0.5182], ["C", "8f", 0.1429, 0.0634, 0.0742], ["O", "8f", 0.0558, 0.4442, 0.7903], ["N", "8f", 0.0839, 0.2629, 0.5251], ["N", "8f", 0.2267, 0.1014, 0.1172], ["H", "8f", 0.0757, 0.3838, 0.6977]], "relaxed_in": "r²SCAN", "starting_structure": "a calculated one from the Open Quantum Materials Database"}, "ground_state": {"method": "r²SCAN", "program": "dft", "energy_above_hull_meV_per_atom": 330, "magnetic_order": "none"}, "notes_on_the_results": {"notes": ["Without the coupling, neither edge is a threefold level that lies clear of the other bands, so no split-off energy is given."]}, "run_times": {"this_property": ["r²SCAN+SOC single point with band energies (30 atoms, 24 k-points, with a search for the band edges over many further k-points): 26 s on 16 vCPUs (AMD EPYC)."]}}